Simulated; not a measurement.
{"formula": "Mg2SiSe4", "space_group": "I-42m", "property": "second-order optical susceptibility", "method": {"name": "r²SCAN perturbation theory to third order, for the electrons at low frequency with the ions held, on the structure from r²SCAN+rVV10", "program": "The DFT code, with our own scripts for the figures over directions", "known_error": "In our tests on 17 crystals with gaps over 1.5 eV in r²SCAN, a main entry was typically 15% from the one measured with infrared light and at worst 3 times it, in NaNO₂, and small entries were far rougher."}, "notes": ["The response has local fields but no excitons, and keeps r²SCAN's own gap, which is about 3.5 eV on its k-mesh, though a mesh can miss the band edges.", "d is half of χ⁽²⁾, in Voigt's notation with x, y and z along a, b and c. Symmetry, and Kleinman's at low frequency, gives the entries that aren't listed, and all change sign in the inverted crystal.", "A powder's d is Kurtz and Perry's root mean square over orientations, which ignores phase matching. The largest d is a size, without its sign.", "Miller's ratio is the powder's d over the cube of the mean linear susceptibility.", "The remaining notes are on the crystal's structure and ground state.", "The gap in r²SCAN+rVV10 is typically 20 to 30% too narrow, by our tests."], "caution": "The crystal's structure or ground state is in some doubt; see the notes after the results.", "values": {"powder_d_pm_per_V": 6.85, "largest_d_with_pump_and_harmonic_polarised_alike_pm_per_V": 9.35, "light_polarised_for_that_d": "at θ = 55° from z and φ = 45° from x", "d_pm_per_V": {"d14": 8.1}, "refractive_indices_for_light_polarised": {"across c": 2.149, "along c": 2.152}, "miller_ratio_pm_per_V": 0.144}, "structure": {"cell": {"a": 6.131, "c": 9.887}, "sites": [["Mg", "4d", 0, 0.5, 0.25], ["Si", "2a", 0, 0, 0], ["Se", "8i", 0.2298, 0.2298, 0.1111]], "relaxed_in": "r²SCAN+rVV10", "starting_structure": "a calculated one from the Alexandria database"}, "ground_state": {"method": "r²SCAN+rVV10", "program": "dft", "energy_above_hull_meV_per_atom": 53, "magnetic_order": "none"}, "notes_on_the_results": {"notes": ["The remaining notes are on the crystal's structure and ground state.", "The crystal lies 53 meV per atom above another structure of this formula, one from the Materials Project in space group Pnma."]}, "run_times": {"this_property": ["r²SCAN DFPT Raman tensors and χ⁽²⁾ with their ground state (7 atoms, 3×3×3 k-mesh, further k-points of its own for the field's response): 32 s on 16 vCPUs (Intel Xeon)."]}}